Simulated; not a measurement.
{"defect": "interstitial H", "place": "3.7 Å into the Si from interface 1, the upper (001) face of Si under Al₂O₃", "stack": "Al₂O₃ on Si(001)", "series": ["interstitial H in a stack of Al₂O₃ on Si(001), by its depth at interface 1, the upper (001) face of Si under Al₂O₃"], "model": "The clean cell has 255 atoms and is 10.9 × 10.9 Å in the plane. It repeats 17 Å of Si and 15 Å of amorphous Al₂O₃, with no vacuum. The cell is a periodic stack of 17 Å of Si(001), at its own r²SCAN lattice in the plane, and 15 Å of amorphous Al₂O₃, of about 3.2 g/cm³. The channel's two faces have 24 Si–O and 4 Si–H bonds, and 2 Si–Si between their own atoms. The film has just enough oxygen to close every shell. The learned potentials NEP89 and PET-MAD melted the film and cooled it over about 110 ps, with restraints that kept the faces' chosen bonds, the layers and a small dipole, and kept it from crystallising. It was chosen from several such quenches for a clean gap and a weak field in the channel, in r²SCAN. r²SCAN made and undid 12 defects in it, to let it settle, and relaxed its atoms and its period. A real interface has many local structures, and this is only one model. The disorder of so small a cell leaves a built-in field of about 0.7 V/nm in the film, in HSE06, which shifts its levels with depth.", "method": "Plane-wave PAW DFT in our DFT code, with waves that fade out about a cutoff of 510 eV and end at 561, the one k-point (¼, ¼, ¼) and 0.01 eV of Gaussian smearing. The meta-GGA r²SCAN and the screened hybrid HSE06 each relaxed all the atoms, at a fixed lattice. The learned potential PET-MAD, which knows no charge, relaxed 60 starts near this site and proposed 24 forms. Rough neutral single points, and then the relaxed states' orbitals, suggested which charges could be stable with the Fermi level between about -0.3 and 1.4 eV on HSE06's scale below. No charge past ±4 was tried, nor past ±2 in a cell that differs from the clean one only by an O atom or an added H. r²SCAN relaxed the likeliest forms, and some that were built by rule, with the charge +1, 0 or −1. In each charge that it held, it also relaxed any new form among the lowest two that another learned potential found from those forms and 32 or more distortions. That search had two rounds, whose starts and forms are counted together, repeats included. The second had more and other distortions, and handed up to twice as many forms to r²SCAN. HSE06 relaxed the lowest of them and further starts, with the charge +1, 0 or −1. Each charge's lowest state was then solved again, in every functional, with a free spin and a search for lower electronic states. A charge counts only if it stays at the defect. Its periodic images are removed by this study's own solution of Komsa and Pasquarello's model, with a Gaussian charge and a fitted dipole between layers of calculated permittivity, lined up at the far atoms. As a check, HSE06 relaxed each state again in a cell of twice the area, without that search. A layer's band edges are calculated apart, in the same functional on a k-mesh, and lined up by the potential at its inner atoms. They are the bulk material's, and lack a thin layer's confinement, though a monolayer's are those of the lone sheet. A crystal's have r²SCAN's shift from spin–orbit coupling, which nothing else has, and a glass's lie in the tails of its bands. No energy has vibrations or temperature.", "known_errors": "Against 10 measured levels of dangling bonds at Si and SiC under SiO₂, HSE06 was 0.58 eV off on average (28% of the gap). That failed our check, as it did no better between like cases than predicting no change. On Si its +1/0 levels were on average 0.31 eV too low (28%), and its 0/−1 levels 0.13 eV too high (12%). On SiC those of a C adatom over a second-layer C, which may not be the measured centre, were 2.01 eV too high (62%). Against 46 measured levels of main-group defects in bulk crystals, placed in the middle of such stacks' channels, HSE06 gave a value for 43, and was 0.13 eV off on average (7% of the gap). That missed our marks, but beat predicting no change between like cases. Against 24 measured levels of transition metals placed likewise, HSE06 was 0.18 eV off on average (13% of the gap). That passed our check. Against 9 measured levels in insulators, which are less surely assigned, HSE06 gave a value for 7, and was 0.54 eV off on average (8% of the insulator's calculated gap), mostly too low. That missed our marks, but beat predicting no change between like cases. Against 36 measured valence offsets at insulators, HSE06 was 0.73 eV off on average (36% of their size), mostly too low. That missed our marks, but beat predicting no change between like cases. HSE06's isotropic hyperfine couplings were a median of 22% from 9 measured ones. That missed our marks, but beat predicting no change between like cases. This stack's HSE06 barrier for holes from Si into amorphous Al₂O₃, as a mean over its interfaces, is 0.44 eV (14%) under the median of 4 laboratories' measurements, which span 0.8 eV. This stack's HSE06 barrier for electrons from the valence edge of Si into amorphous Al₂O₃, as a mean over its interfaces, is 0.74 eV (22%) under the median of 2 laboratories' measurements. A 4×4 k-mesh moved r²SCAN's formation energies of seven defects by up to 0.03 eV (about 1%) in a stack on Si that is 12 Å wide, and a Si vacancy's by 0.18 eV (about 5%) in one of 11 Å. The search for forms had one round unless the method says two, and it can miss a lower one, above all in a glass. After one round, a harder search put some charge over 0.1 eV lower in r²SCAN in 18 of 70 random defects, by 0.55 eV on average (19% of those formation energies) and up to 1.3. After two, a third round did so in 8 of 50 others, by 0.47 eV on average (23% of those formation energies) and up to 1.0. A state with fewer than two unpaired electrons had our DFT code's light search for lower electronic states, and its standard one lowered none of 180 such states. In 139 defects, VASP's r²SCAN levels on the same structures differed by 0.02 eV on average (0.8% of the first layer's HSE06 gap).", "notes": ["In charge +1 it lies 2.6 Å into the Si from interface 1, the upper (001) face of Si under Al₂O₃."], "conventions": "Edges, levels and orbitals count from each functional's own valence edge of Si, where that layer comes nearest to the defect. A formation energy has the Fermi level there, and exchanges atoms with H₂ molecules. Atoms keep their numbers in the clean stack. The near atoms' places count from the defect's centre, with z across the layers. Each is at its periodic image nearest that, so a bond may cross the cell's edge. An IAO charge is an atom's charge in our DFT code's intrinsic atomic orbitals. A distortion includes any shift of whole layers against each other, which so small a cell can exaggerate.", "band_edges_eV": {"HSE06": {"Si": {"valence": 0.0, "conduction": 1.13}, "amorphous Al₂O₃": {"valence": -2.2, "conduction": 3.24}}, "HISS": {"Si": {"valence": 0.0, "conduction": 1.41}, "amorphous Al₂O₃": {"valence": -2.63, "conduction": 3.88}}, "TASK": {"Si": {"valence": 0.0, "conduction": 1.0}, "amorphous Al₂O₃": {"valence": -1.86, "conduction": 4.26}}, "r²SCAN": {"Si": {"valence": 0.0, "conduction": 0.76}, "amorphous Al₂O₃": {"valence": -1.59, "conduction": 2.78}}, "G₀W₀ from HSE06, in the bulk crystal, on HSE06's scale, with no like correction to the defect's levels": {"known_error": "G₀W₀'s edges aren't shown to be better than the hybrids'. It has no vertex terms or vibrations, its gap of Si is 1.41 eV, or 26% over the 1.12 measured at room temperature, and a start from r²SCAN made seven crystals' gaps 6 to 15% narrower.", "Si": {"valence": -0.55, "conduction": 0.86}}}, "lowest held charges as the Fermi level rises through the gap of Si": {"HSE06": ["+1", "0", "−1"], "HISS": ["+1", "0", "−1"], "TASK": ["+1", "0", "−1"], "r²SCAN": ["+1", "0", "−1"]}, "charge_transition_levels": [{"charges": "+1/0", "against Si": {"in the gap": ["HSE06", "HISS", "TASK", "r²SCAN"]}, "in_HSE06": {"both_charges_can_be_the_lowest": true, "mass_weighted_distortion_angstrom_root_u": 6.0, "note": "The two charges differ in their bonds, so the distortion and any relaxation energy include that rebonding, which may have a barrier.", "from the edges of Si, eV": {"under_conduction": 0.38}, "from the edges of amorphous Al₂O₃, eV": {"over_valence": 2.94, "under_conduction": 2.49}, "at the fixed atoms of charge 0": {"vertical_level_eV": 0.54, "relaxation_energy_eV": 0.21}, "eV in a cell of twice the area": 0.87}}, {"charges": "0/−1", "eV": {"HSE06": 0.81, "HISS": 1.12, "TASK": 0.74, "r²SCAN": 0.67}, "against Si": {"in the gap": ["HSE06", "HISS", "TASK", "r²SCAN"]}, "in_HSE06": {"both_charges_can_be_the_lowest": true, "mass_weighted_distortion_angstrom_root_u": 5.8, "note": "The two charges differ in their bonds, so the distortion and any relaxation energy include that rebonding, which may have a barrier.", "from the edges of Si, eV": {"over_valence": 0.81, "under_conduction": 0.32}, "from the edges of amorphous Al₂O₃, eV": {"over_valence": 3.01, "under_conduction": 2.43}, "at the fixed atoms of charge −1": {"vertical_level_eV": 0.33, "relaxation_energy_eV": 0.48}, "eV in a cell of twice the area": 0.76}}], "U = E(q+1) + E(q−1) − 2E(q), in eV, by q": {"0": {"HSE06": 0.06}}, "charge_states": [{"charge": "+1", "formation_energy_eV": {"HSE06": 0.72, "HISS": 0.53, "r²SCAN": 0.91}, "in_HSE06": {"net_spin_moment_mu_B": 0, "atoms": [{"atom": "H256", "bonds_angstrom": {"Si94": 1.585, "Si81": 1.65}, "bond_angles_degrees": [137.5], "iao_charge": -0.1}, {"atom": "Si81", "bonds_angstrom": {"H256": 1.65, "Si89": 2.311, "Si78": 2.311, "Si73": 2.35}, "bond_angles_degrees": [83.5, 105.4, 110.9, 117.2, 117.7, 118.8], "iao_charge": 0.23, "iao_charge_in_the_clean_stack": 0.01}, {"atom": "Si94", "bonds_angstrom": {"H256": 1.585, "Si97": 2.304, "Si86": 2.356, "Si102": 2.408}, "bond_angles_degrees": [97.8, 100.1, 103.8, 109.4, 116.2, 124.2], "iao_charge_in_the_clean_stack": -0.1}], "new_bonds_angstrom": {"Si81–H256": 1.65, "Si94–H256": 1.58}, "broken_bonds_angstrom": {"Si81–Si94": 3.02}, "largest_move_of_a_host_atom_angstrom": {"within 5 Å": 0.37, "beyond": 0.07}, "included_correction_for_periodic_images_eV": 0.05, "near_atoms_angstrom": {"Si86": [-0.77, 0.68, 0.62], "Si80": [0.66, -0.63, -0.79], "Si83": [2.02, -2.02, 0.52], "Si94": [0.5, 2.05, 2.06], "Si77": [-2.03, 2.08, -0.8], "Si72": [-0.65, -1.98, -2.2], "Si95": [-2.13, -0.63, 2.11], "Si65": [2.04, 0.72, -2.18], "H256": [0.89, 3.21, 1.06], "Si87": [-3.33, -1.89, 0.47], "Si97": [2.53, 1.2, 2.73], "Si91": [3.48, -0.63, 1.7], "Si79": [-1.95, -3.34, -0.78], "Si96": [0.73, -3.33, 2.05], "Si69": [-3.33, 0.77, -2.28], "Si73": [3.48, 2.06, -0.87], "Si81": [2.23, 3.71, 0.23], "Si102": [-0.98, 3.31, 3.47], "Si78": [0.69, 4.94, -0.99], "Si89": [3.52, 4.84, 1.77]}}, "change of HSE06's formation energy in a cell of twice the area, eV": -0.02, "higher_forms_without_the_electronic_search": {"HSE06": [{"eV_higher": 0.06, "net_spin_moment_mu_B": 0, "new_bonds_angstrom": {"Si80–H256": 1.63, "Si86–H256": 1.59}, "broken_bonds_angstrom": {"Si80–Si86": 3.18}}], "r²SCAN": [{"eV_higher": 0.05, "net_spin_moment_mu_B": 0, "new_bonds_angstrom": {"Si80–H256": 1.63, "Si86–H256": 1.6}, "broken_bonds_angstrom": {"Si80–Si86": 3.19}}, {"eV_higher": 0.08, "net_spin_moment_mu_B": 0, "new_bonds_angstrom": {"Si77–H256": 1.6, "Si86–H256": 1.6}, "broken_bonds_angstrom": {"Si77–Si86": 3.15}}, {"eV_higher": 0.15, "net_spin_moment_mu_B": 0, "new_bonds_angstrom": {"Si86–H256": 1.62, "Si94–H256": 1.6}, "broken_bonds_angstrom": {"Si86–Si94": 3.19}}, {"eV_higher": 0.97, "net_spin_moment_mu_B": 0, "new_bonds_angstrom": {"Si80–H256": 1.56}, "broken_bonds_angstrom": {"Si80–Si83": 2.66}}]}}, {"charge": "0", "formation_energy_eV": {"HSE06": 1.47, "HISS": 1.54, "r²SCAN": 1.36}, "in_HSE06": {"net_spin_moment_mu_B": 1, "atoms": [{"atom": "H256", "bonds_angstrom": {"Si80": 1.608, "Si86": 1.692}, "bond_angles_degrees": [172.7], "iao_charge": -0.1}, {"atom": "Si80", "bonds_angstrom": {"H256": 1.608, "Si83": 2.312, "Si72": 2.324, "Si65": 2.339}, "bond_angles_degrees": [98.1, 103.7, 105.6, 114.7, 115.6, 116.0], "iao_charge": 0.09, "iao_charge_in_the_clean_stack": 0.01}, {"atom": "Si86", "bonds_angstrom": {"H256": 1.692, "Si77": 2.316, "Si94": 2.339, "Si95": 2.356}, "bond_angles_degrees": [99.7, 99.7, 100.3, 112.9, 118.9, 119.5], "iao_charge": 0.04, "iao_charge_in_the_clean_stack": 0.0}], "new_bonds_angstrom": {"Si80–H256": 1.61, "Si86–H256": 1.69}, "broken_bonds_angstrom": {"Si80–Si86": 3.29}, "largest_move_of_a_host_atom_angstrom": {"within 5 Å": 0.46, "beyond": 0.09}, "hirshfeld_spins": {"Si86": 0.25, "Si80": 0.17, "Si101": 0.04}, "hyperfine_couplings_MHz": [{"atom": "Si86", "isotope": "Si-29", "isotropic": -157.0, "principal_values": [-231.7, -120.1, -119.1]}, {"atom": "Si80", "isotope": "Si-29", "isotropic": -172.4, "principal_values": [-227.0, -145.3, -145.0]}, {"atom": "H256", "isotope": "H-1", "isotropic": -58.5, "principal_values": [-74.5, -74.3, -26.7]}, {"atom": "Si85", "isotope": "Si-29", "isotropic": -70.6, "principal_values": [-71.9, -71.5, -68.4]}], "localised_orbitals": [{"eV": 0.62, "spin": "up", "filling": 1.0, "share_on_the_near_atoms": 0.6, "largest_shares": {"Si86": 0.2, "Si80": 0.13, "H256": 0.1, "Si101": 0.04}}], "included_correction_for_periodic_images_eV": 0.0, "near_atoms_angstrom": {"H256": [0.0, 0.0, 0.0], "Si80": [0.9, -0.85, -1.03], "Si86": [-1.0, 1.01, 0.91], "Si83": [2.08, -2.09, 0.52], "Si77": [-2.09, 2.13, -0.8], "Si94": [0.62, 2.33, 1.97], "Si72": [-0.66, -2.05, -2.26], "Si95": [-2.19, -0.59, 2.17], "Si65": [2.14, 0.74, -2.23], "Si87": [-3.34, -1.86, 0.48], "Si97": [2.46, 1.19, 2.76], "Si91": [3.46, -0.62, 1.71], "Si79": [-1.96, -3.33, -0.76], "Si96": [0.73, -3.34, 2.04], "Si81": [1.96, 3.54, 0.43], "Si69": [-3.34, 0.76, -2.27], "Si73": [3.43, 2.11, -0.81]}}, "change of HSE06's formation energy in a cell of twice the area, eV": 0.1, "higher_forms_without_the_electronic_search": {"HSE06": [{"eV_higher": 0.23, "net_spin_moment_mu_B": 1, "new_bonds_angstrom": {"Si94–H256": 1.58}}, {"eV_higher": 0.31, "net_spin_moment_mu_B": 1, "new_bonds_angstrom": {"Si94–H256": 1.53}, "broken_bonds_angstrom": {"Si81–Si94": 3.29}}], "r²SCAN": [{"eV_higher": 0.26, "net_spin_moment_mu_B": 1, "new_bonds_angstrom": {"Si86–H256": 1.56, "Si94–H256": 1.8}, "broken_bonds_angstrom": {"Si86–Si94": 3.36}}, {"eV_higher": 0.31, "net_spin_moment_mu_B": 1, "new_bonds_angstrom": {"Si65–H256": 1.69, "Si80–H256": 1.61}, "broken_bonds_angstrom": {"Si65–Si80": 3.28}}, {"eV_higher": 0.39, "net_spin_moment_mu_B": 1, "new_bonds_angstrom": {"Si73–H256": 1.67}}, {"eV_higher": 0.55, "net_spin_moment_mu_B": 1, "new_bonds_angstrom": {"Si77–H256": 1.64}}]}}, {"charge": "−1", "formation_energy_eV": {"HSE06": 2.28, "HISS": 2.66, "r²SCAN": 2.03}, "in_HSE06": {"net_spin_moment_mu_B": 0, "atoms": [{"atom": "H256", "bonds_angstrom": {"Si94": 1.697}, "iao_charge": -0.23}], "new_bonds_angstrom": {"Si94–H256": 1.7}, "largest_move_of_a_host_atom_angstrom": {"within 5 Å": 0.24, "beyond": 0.07}, "localised_orbitals": [{"eV": 0.41, "spin": "both", "filling": 1.0, "share_on_the_near_atoms": 0.64, "largest_shares": {"Si97": 0.15, "H256": 0.15, "Si94": 0.08, "Si81": 0.05}}], "included_correction_for_periodic_images_eV": 0.05, "near_atoms_angstrom": {"Si86": [-0.68, 0.71, 0.63], "Si80": [0.68, -0.63, -0.78], "Si83": [2.05, -2.0, 0.55], "Si77": [-2.01, 2.09, -0.77], "Si95": [-2.08, -0.6, 2.08], "Si94": [0.51, 2.41, 1.74], "Si72": [-0.64, -1.97, -2.2], "Si65": [2.07, 0.74, -2.14], "H256": [-0.64, 3.39, 0.98], "Si87": [-3.33, -1.86, 0.48], "Si97": [2.43, 1.25, 2.7], "Si79": [-1.94, -3.31, -0.77], "Si91": [3.48, -0.59, 1.76], "Si96": [-3.32, 2.05], "Si69": [-3.32, 0.8, -2.26], "Si81": [2.05, 3.56, 0.39], "Si73": [3.48, 2.11, -0.82]}}, "change of HSE06's formation energy in a cell of twice the area, eV": 0.05, "higher_forms_without_the_electronic_search": {"r²SCAN": [{"net_spin_moment_mu_B": 0, "new_bonds_angstrom": {"Si80–H256": 1.69}}, {"eV_higher": 0.31, "net_spin_moment_mu_B": 0, "new_bonds_angstrom": {"Si80–H256": 1.61, "Si86–H256": 1.74}, "broken_bonds_angstrom": {"Si80–Si86": 3.35}}]}}], "agreement_of_the_functionals": {"formation_energies_of_one_sign": "3 of 3"}, "run_times": ["r²SCAN relaxation in our DFT code, 31 runs (255 to 256 atoms): 63 to 1,031 s each on 16 vCPUs (AMD EPYC, AMD EPYC 9755, Intel Xeon, Intel Xeon 6975P-C).", "search of the defect's forms with the learned potential PET-MAD, 2 runs (256 atoms): 415 to 425 s each on 16 vCPUs (AMD EPYC).", "r²SCAN single point with a search for lower states in our DFT code, 4 runs (255 to 256 atoms): 123 to 278 s each on 16 vCPUs (AMD EPYC, AMD EPYC 9755, Intel Xeon, Intel Xeon 6975P-C).", "r²SCAN rough single points on the proposed forms in our DFT code, 4 runs (256 atoms): 91 to 247 s each on 16 vCPUs (AMD EPYC, Intel Xeon).", "relaxations with a learned potential, and not DFT, 6 runs (256 atoms): 4 to 14 s each on one shared H100.", "HSE06 relaxation in our DFT code, 7 runs (255 to 256 atoms): 289 to 2,590 s each on 16 vCPUs (AMD EPYC, Intel Xeon).", "HSE06 single point with a search for lower states in our DFT code (255 atoms): 433 s on 32 vCPUs (AMD EPYC).", "HSE06 single point with a search for lower states in our DFT code, 5 runs (256 atoms): 33 to 40 s each on one H100.", "HISS single point with a search for lower states in our DFT code, 3 runs (256 atoms): 47 to 48 s each on one H100.", "HISS single point with a search for lower states in our DFT code (255 atoms): 512 s on 32 vCPUs (AMD EPYC).", "TASK single point with a search for lower states in our DFT code, 3 runs (256 atoms): 11 to 13 s each on one H100.", "TASK single point with a search for lower states in our DFT code (255 atoms): 87 s on 16 vCPUs (AMD EPYC).", "HSE06 relaxation in our DFT code (510 atoms): 31 s on one H200.", "HSE06 relaxation in our DFT code, 3 runs (511 atoms): 33 to 60 s each on one H100."]}